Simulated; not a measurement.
{"formula": "GeSbS", "space_group": "C2/m", "property": "band gap", "method": {"name": "HSE06, without phonons or spin–orbit coupling, but for the values that name the coupling", "program": "dft", "known_error": "In our tests HSE06 closed several narrow gaps, of up to 0.3 eV, and an optical one of 0.75 eV. A zero can also be false where the real crystal has a lower symmetry."}, "notes": ["The calculation keeps the crystal's symmetry, so it could miss a gap that needs orbitals or charges to order, or atoms to pair."], "values": {"band_gap_eV": 0.0, "band_gap_with_spin_orbit_eV": 0.0}, "structure": {"cell": {"a": 14.663, "b": 3.292, "c": 7.068, "beta": 114.19}, "sites": [["Ge", "4i", 0.0715, 0, 0.3631], ["Sb", "4i", 0.1288, 0, 0.7751], ["S", "4i", 0.3646, 0, 0.7583]], "relaxed_in": "r²SCAN+rVV10", "starting_structure": "a calculated one from the Alexandria database"}, "ground_state": {"method": "r²SCAN+rVV10", "program": "dft", "energy_above_hull_meV_per_atom": 68, "band_gap_eV": 0.0, "band_gap_with_spin_orbit_eV": 0.0, "magnetic_order": "none"}, "notes_on_the_results": {"notes": ["When HSE06 is made self-consistent with spin–orbit coupling, there is still no gap."]}, "run_times": {"this_property": ["HSE06 single point with band energies (6 atoms, 96 k-points, bands at 7 k-points): 28 min on 16 vCPUs (AMD EPYC).", "r²SCAN+SOC single point with band energies (6 atoms, 200 k-points, with a search for the band edges over many further k-points): 12 s on 16 vCPUs (AMD EPYC).", "HSE06+SOC single point with band energies (6 atoms, 96 k-points, bands at 3 k-points): 1.9 h on 16 vCPUs (AMD EPYC).", "r²SCAN single point, 2 runs (6 atoms): 6 s (64 k-points) and 17 s (648 k-points) on 4 vCPUs (AMD EPYC).", "r²SCAN single point with band energies (6 atoms, 288 k-points, bands at 424 k-points): 15 s on 16 vCPUs (AMD EPYC).", "Together these used 37 vCPU-hours."]}}